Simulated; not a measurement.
{"formula": "Cu4Au3Zn4", "space_group": "Immm", "property": "Mössbauer parameters", "of": {"nucleus": "197Au"}, "method": {"name": "r²SCAN", "program": "dft", "known_error": "Those of linear gold(I) were 11 to 38% too small, and those of square-planar gold(III) up to 1.9 mm/s off, most of all where the measured one is near zero."}, "notes": ["Spin–orbit coupling is left out, which can move the gradients at and beside Au. In our tests it moved some heavy elements' by next to nothing, and Bi's in Bi₂Se₃ by over half."], "caution": "Some of these results are doubtful; see the notes after them.", "structure": {"cell": {"a": 2.745, "b": 4.232, "c": 26.458}, "sites": [["Cu", "4i", 0, 0, 0.4544], ["Cu", "4j", 0.5, 0, 0.1841], ["Au", "2a", 0, 0, 0], ["Au", "4j", 0.5, 0, 0.3617], ["Zn", "4i", 0, 0, 0.2666], ["Zn", "4j", 0.5, 0, 0.0917]], "relaxed_in": "r²SCAN", "starting_structure": "a calculated one from the Alexandria database"}, "values": {"sites": {"Au1": {"isomer_shift_mm_per_s": null, "quadrupole_splitting_mm_per_s": -1.74, "Vzz_1e21_V_per_m2": -16.1, "asymmetry": 0.31, "Vzz_axis": "along a (towards a neighbouring Au)"}, "Au2": {"isomer_shift_mm_per_s": null, "quadrupole_splitting_mm_per_s": -1.72, "Vzz_1e21_V_per_m2": -16.1, "asymmetry": 0.2, "Vzz_axis": "along a (towards a neighbouring Au)"}}}, "ground_state": {"method": "r²SCAN", "program": "dft", "energy_above_hull_meV_per_atom": 72, "magnetic_order": "none"}, "notes_on_the_results": {"notes": ["The parameters are for atoms at rest. Velocities are for the γ ray of 77.3 keV. The splitting has the sign of eQVzz, for the ground level's tabulated quadrupole moment Q of +547 mb (Stone, IAEA, INDC(NDS)-0833, 2021). A site's number counts its element's sites in the structure's order.", "At Au1 the isomer shift comes out as +1.17 mm/s.", "At Au1, a coarser mesh of k-points changes the quadrupole splitting by 0.13 mm/s.", "At Au2 the isomer shift comes out as +0.97 mm/s.", "By Löwdin's projections in the DFT code, Au1's d orbitals hold 9.75 electrons, and dxy + dx²−y² − (dxz + dyz)/2 − dz² is +0.02, with z along the axis of Vzz; Au2's d orbitals hold 9.76 electrons, and dxy + dx²−y² − (dxz + dyz)/2 − dz² is +0.03, with z along the axis of Vzz. These counts move charge from anions to cations, so they compare only between sites with like neighbours, and to about 0.03 electron. A positive imbalance makes Vzz more positive, but uneven p orbitals, which aren't counted, often outweigh it.", "The isomer shift is against a source in Pt, from the density at the nucleus by a straight line that is fitted to the measured shifts of 12 sites. It misses those by nearly a fifth of their range, so the shift isn't given as a value."]}, "run_times": {"this_property": ["r²SCAN single point with electric field gradients (11 atoms, 1,296 k-points): 78 s on 4 vCPUs (Intel Xeon).", "r²SCAN single point with electric field gradients on a coarser k-mesh as a check (11 atoms, 576 k-points): 69 s on 4 vCPUs (Intel Xeon).", "r²SCAN single point (11 atoms, 576 k-points): 2.6 min on 4 vCPUs (Intel Xeon).", "Together these used 20 vCPU-minutes."]}}